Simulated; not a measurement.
{"formula": "Sn(OH)Br", "space_group": "C2/m", "property": "electric field gradients and quadrupole couplings", "method": {"name": "r²SCAN+rVV10", "program": "dft", "known_error": "In our tests on 74 crystals, 83 quadrupole couplings of various elements lay typically 10% from the measured ones, and within 25% four times in five, though small ones can be far off."}, "notes": ["The gradients are for atoms at rest. Vzz is the tensor's principal value of largest size. A coupling is the size of eQVzz/h, for the isotope's tabulated quadrupole moment Q (Stone, IAEA, INDC(NDS)-0833, 2021).", "Spin–orbit coupling is left out, which can move the gradients at and beside Sn. In our tests it moved some heavy elements' by next to nothing, and Bi's in Bi₂Se₃ by over half.", "Our tests had no ²H. Where water or a CH₃, NH₃ or NH₄ group turns, a measured coupling is an average, and can be far smaller.", "The remaining notes are on the crystal's structure and ground state.", "The gap in r²SCAN+rVV10 is typically 20 to 30% too narrow, by our tests."], "structure": {"cell": {"a": 11.318, "b": 3.935, "c": 7.687, "beta": 120.89}, "sites": [["Sn", "4i", 0.1555, 0, 0.259], ["O", "4i", 0.2089, 0, 0.5778], ["H", "4i", 0.1323, 0, 0.6012], ["Br", "4i", 0.4395, 0, 0.216]], "relaxed_in": "r²SCAN+rVV10", "starting_structure": "a calculated one, made by putting other elements into a structure from the Materials Project or the Crystallography Open Database and relaxing it with the learned potential PET-OMat"}, "values": {"sites": {"Sn": {"Vzz_1e21_V_per_m2": -15.6, "asymmetry": 0.22}, "O": {"Vzz_1e21_V_per_m2": 9.87, "asymmetry": 0.29, "isotope": "17O", "quadrupole_coupling_size_MHz": 6.11, "highest_NQR_line_MHz": 1.8}, "H": {"Vzz_1e21_V_per_m2": 4.08, "asymmetry": 0.02, "isotope": "2H", "quadrupole_coupling_size_MHz": 0.282, "highest_NQR_line_MHz": 0.213}, "Br": {"Vzz_1e21_V_per_m2": -12.5, "asymmetry": 0.62, "Vzz_axis": "at 63° to the line to its nearest atom, an H", "isotope": "79Br", "quadrupole_coupling_size_MHz": 93.2, "highest_NQR_line_MHz": 49.5}}}, "ground_state": {"method": "r²SCAN+rVV10", "program": "dft", "energy_above_hull_meV_per_atom": 6, "magnetic_order": "none"}, "notes_on_the_results": {"notes": ["By Löwdin's projections, Br's p orbital along the axis of Vzz holds 1.91 electrons, and the two across it 1.77 each on average. These counts move charge from anions to cations, so they compare only between sites with like neighbours, and to about 0.03 electron. In our tests an imbalance of under 0.2 electron followed the gradient poorly."]}, "run_times": {"this_property": ["r²SCAN+rVV10 single point with electric field gradients (8 atoms, 240 k-points): 22 s on 4 vCPUs (Intel Xeon).", "r²SCAN+rVV10 single point (8 atoms, 240 k-points): 24 s on 4 vCPUs (Intel Xeon).", "Together these used 3.1 vCPU-minutes."]}}